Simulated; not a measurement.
{"material": "amorphous Hf₄₆Si₃₉La₁₅ oxide", "family": "amorphous high-κ oxides", "design": {"base": "Hf", "second": "La", "second_percent": 15, "third": "Si", "third_percent": 39, "fourth": null, "fourth_percent": 0, "nitrogen": 0}, "nominal_atomic_percent": {"Hf": 15.73, "La": 5.13, "O": 65.81, "Si": 13.33}, "method": "One cell of this glass, which learned potentials quenched from the melt and DFT then relaxed. One cell's values scatter about the glass's. Springs kept the hot anions from pairing. So fast a quench leaves more disorder than a real glass has, and the composition may really crystallise or unmix. VASP then calculated the cells in r²SCAN+rVV10 at one k-point, without spin. A learned potential proposes how the ions follow a strain or a field, and directions in which it slides are pinned. That can leave one cell's modulus a fifth too high. The moduli are Voigt's averages, an upper bound. Neighbours are counted within 1.32 times the cation's usual distance to its three nearest anions, and their means are over the cations. The mean bond length averages each kind of bond's median. The formation energy is from the elements' crystals and molecules, with no correction. The electrons' responses are plain r²SCAN's. The spectrum is of independent electrons on a finer mesh, with the empty bands raised by HSE06's shift. Tauc's line is fitted where α is 30,000 to 200,000 per cm, and no gap is given where it ends well below the cells' lowest transitions. The index is at 633 nm, from ε∞ in a finite field, with that spectrum's dispersion.", "check_against_measurements": {"summary": "Against measurements on dense films and bulk glasses of oxides and oxynitrides, this method's mean error, and its root-mean-square error in a change, were: density 1% low and 5% (45 cases); Young's modulus 18% low and 21% (29 cases); index 1% high and 3% (34 cases); dielectric constant κ 3% low and 37% (76 cases); Tauc gap 13% low and 23% (31 cases, and 1 with no value). Over amorphous materials of all sorts, they were 1% high and 2% for 50 bond lengths, and 1% high and 13% for 53 coordination numbers. No formation energy or thermal conductivity was compared.", "properties": {"density": {"bar": "met", "least_change_taken_as_resolved": "12%"}, "Young's modulus": {"bar": "missed, with an error in a change of 21% (23% among films), against a bar of 11% and 64% for predicting no change", "least_change_taken_as_resolved": "26%"}, "refractive index": {"bar": "missed, with an error in a change of 4.1% among films, against a bar of 3.5% and 19% for predicting no change", "least_change_taken_as_resolved": "7%"}, "dielectric constant κ": {"bar": "missed, with an error in a change of 37% (45% among films), against a bar of 15% and 90% for predicting no change", "least_change_taken_as_resolved": "57%"}, "Tauc gap": {"bar": "missed, with an error in a change of 23%, against a bar of 9% and 39% for predicting no change", "least_change_taken_as_resolved": "26%"}, "mean bond length": {"bar": "missed, with an error in a change of 2.7% among films, against a bar of 2% and 22% for predicting no change", "least_change_taken_as_resolved": "4%"}, "mean coordination number": {"bar": "missed, with an error in a change of 13% (15% among films), against a bar of 10% and 69% for predicting no change", "least_change_taken_as_resolved": "17%"}}}, "atoms_in_the_cell": {"Hf": 16, "La": 4, "O": 66, "Si": 14}, "density_g_per_cm3": 5.588, "youngs_modulus_gpa": 77.265, "mean_coordination": 5.265, "mean_bond_length_angstrom": 2.015, "formation_energy_ev_per_atom": -3.368, "static_dielectric_constant": 10.488, "refractive_index": 1.777, "tauc_gap_ev": 5.775, "bulk_modulus_gpa": 66.485, "shear_modulus_gpa": 29.574, "electronic_dielectric_constant": 3.09, "hse06_gap_between_levels_at_gamma_ev": 5.454, "failures": [], "structure_from_the_learned_potential": {"cubic_cell_side_angstrom": 11.306, "positions_angstrom": {"Hf": [[0.471, 6.705, 0.576], [0.618, 10.366, 6.181], [2.846, 5.871, 7.119], [2.307, 0.365, 3.814], [10.598, 10.418, 1.429], [8.09, 0.806, 3.052], [9.422, 10.855, 9.22], [2.143, 1.152, 0.754], [3.049, 6.279, 10.393], [1.61, 2.066, 6.613], [4.635, 3.603, 7.847], [7.086, 10.947, 0.172], [4.974, 1.765, 2.29], [4.314, 0.68, 9.732], [4.306, 5.416, 1.917], [7.435, 2.976, 5.051]], "La": [[10.429, 5.536, 8.962], [9.094, 5.072, 2.181], [1.412, 9.723, 9.446], [8.256, 8.302, 5.821]], "O": [[8.128, 10.326, 7.324], [8.62, 10.602, 1.622], [2.297, 0.498, 10.183], [6.155, 4.556, 8.784], [2.904, 1.926, 2.496], [9.127, 7.354, 3.897], [5.185, 7.779, 10.165], [4.063, 1.476, 7.752], [5.967, 9.454, 0.733], [4.258, 0.995, 0.473], [9.968, 10.382, 5.546], [4.388, 11.232, 3.378], [8.36, 1.043, 5.246], [3.461, 5.033, 8.838], [8.411, 2.881, 3.334], [8.34, 9.582, 10.368], [4.443, 5.693, 3.878], [1.975, 10.046, 4.81], [10.834, 10.818, 10.731], [7.05, 10.448, 3.889], [3.19, 7.521, 8.639], [10.264, 8.345, 0.421], [0.859, 5.96, 7.01], [0.303, 7.533, 4.839], [1.547, 0.289, 7.451], [4.795, 2.767, 9.813], [8.475, 1.084, 10.359], [1.347, 11.098, 1.942], [7.164, 3.494, 10.924], [10.16, 5.653, 0.078], [6.803, 1.125, 1.492], [10.199, 1.087, 2.248], [6.226, 1.708, 3.913], [10.899, 9.177, 2.938], [0.819, 1.133, 5.039], [9.396, 3.005, 0.592], [4.916, 9.164, 4.757], [4.835, 5.093, 11.095], [2.516, 5.816, 1.064], [7.603, 7.395, 0.212], [8.712, 3.447, 6.608], [9.292, 7.382, 9.408], [11.138, 6.551, 2.478], [6.132, 0.039, 9.814], [6.858, 4.839, 4.654], [9.474, 1.071, 7.586], [9.283, 3.227, 9.182], [5.156, 3.668, 2.008], [1.146, 5.744, 10.067], [6.09, 7.113, 5.502], [5.711, 2.597, 6.33], [5.462, 11.283, 5.898], [4.789, 5.151, 6.441], [5.321, 8.549, 7.449], [10.826, 3.786, 2.534], [3.344, 1.514, 5.326], [10.806, 10.142, 8.144], [2.714, 3.763, 6.832], [1.014, 8.553, 7.065], [3.434, 7.361, 5.946], [0.611, 2.343, 0.581], [1.837, 8.004, 11.036], [11.25, 2.99, 7.428], [9.926, 7.163, 6.841], [5.329, 7.036, 1.454], [3.887, 9.974, 9.173]], "Si": [[8.927, 8.071, 10.789], [4.484, 8.528, 8.851], [10.671, 7.702, 3.524], [8.918, 0.035, 6.352], [10.664, 2.527, 1.576], [5.518, 5.616, 5.058], [9.68, 2.707, 7.625], [4.681, 1.315, 6.221], [6.034, 7.916, 0.328], [0.175, 7.324, 6.426], [4.825, 8.113, 5.934], [8.538, 2.68, 10.576], [5.766, 4.037, 10.266], [5.526, 10.613, 4.385]]}}, "structure_relaxed_by_dft": {"cubic_cell_side_angstrom": 11.304, "positions_angstrom": {"Hf": [[0.499, 6.689, 0.581], [0.612, 10.411, 6.156], [2.804, 5.875, 7.108], [2.311, 0.345, 3.789], [10.612, 10.39, 1.453], [8.105, 0.816, 3.055], [9.418, 10.856, 9.224], [2.152, 1.148, 0.737], [3.047, 6.254, 10.378], [1.551, 2.103, 6.537], [4.601, 3.603, 7.843], [7.108, 10.925, 0.181], [4.978, 1.756, 2.275], [4.327, 0.666, 9.728], [4.321, 5.417, 1.907], [7.397, 2.974, 5.053]], "La": [[10.443, 5.514, 9.002], [9.141, 5.089, 2.268], [1.397, 9.727, 9.412], [8.2, 8.34, 5.669]], "O": [[8.121, 10.281, 7.306], [8.63, 10.602, 1.643], [2.307, 0.486, 10.166], [6.136, 4.541, 8.777], [2.904, 1.915, 2.484], [9.167, 7.293, 3.825], [5.186, 7.737, 10.159], [4.092, 1.475, 7.757], [6.014, 9.399, 0.711], [4.264, 0.971, 0.468], [9.958, 10.418, 5.531], [4.391, 11.221, 3.359], [8.329, 1.053, 5.255], [3.443, 5.024, 8.819], [8.399, 2.895, 3.338], [8.355, 9.567, 10.38], [4.416, 5.683, 3.871], [2.012, 10.043, 4.825], [10.824, 10.738, 10.735], [7.066, 10.433, 3.91], [3.177, 7.506, 8.634], [10.243, 8.36, 0.591], [0.8, 6.002, 7.082], [0.307, 7.509, 4.876], [1.581, 0.353, 7.395], [4.768, 2.758, 9.817], [8.504, 1.068, 10.388], [1.351, 11.08, 1.923], [7.14, 3.461, 10.924], [10.138, 5.672, 0.122], [6.808, 1.108, 1.497], [10.199, 1.088, 2.247], [6.225, 1.681, 3.901], [10.918, 9.201, 3.016], [0.78, 1.112, 4.979], [9.395, 3.015, 0.61], [4.929, 9.167, 4.759], [4.808, 5.075, 11.083], [2.538, 5.843, 1.068], [7.654, 7.339, 0.084], [8.654, 3.472, 6.613], [9.662, 7.536, 9.483], [11.255, 6.55, 2.501], [6.163, 0.053, 9.815], [6.831, 4.84, 4.645], [9.369, 1.093, 7.611], [9.25, 3.232, 9.197], [5.161, 3.661, 1.995], [1.152, 5.669, 10.106], [6.05, 7.107, 5.495], [5.658, 2.631, 6.276], [5.442, 11.293, 5.891], [4.752, 5.155, 6.441], [5.296, 8.544, 7.447], [10.871, 3.762, 2.556], [3.311, 1.517, 5.312], [10.834, 10.302, 8.094], [2.671, 3.773, 6.821], [0.957, 8.594, 7.089], [3.394, 7.373, 5.945], [0.604, 2.324, 0.557], [1.812, 7.981, 10.985], [11.189, 2.987, 7.412], [9.839, 7.238, 6.806], [5.458, 6.96, 1.451], [3.898, 9.955, 9.208]], "Si": [[9.017, 8.096, 10.828], [4.476, 8.506, 8.858], [10.729, 7.689, 3.528], [8.889, 0.039, 6.362], [10.672, 2.524, 1.576], [5.488, 5.608, 5.057], [9.615, 2.72, 7.631], [4.651, 1.327, 6.208], [6.092, 7.86, 0.291], [0.11, 7.359, 6.466], [4.792, 8.118, 5.933], [8.529, 2.67, 10.601], [5.749, 4.019, 10.262], [5.528, 10.62, 4.382]]}}, "run_times": ["melt and quench on the learned potential PET-MAD-S 1.6 (with VASP's single points, to correct its pressure), 6 runs (97 to 102 atoms): 4,974 to 6,684 s each on 4 vCPUs (AMD EPYC).", "r²SCAN+rVV10 relaxation in VASP, 6 runs (97 to 102 atoms): 453 to 7,667 s each on 16 vCPUs (AMD EPYC).", "r²SCAN response to a field in VASP, 4 runs (97 to 102 atoms): 2,137 to 7,002 s each on 16 vCPUs (AMD EPYC).", "r²SCAN+rVV10 force constants in VASP, 4 runs (97 to 102 atoms): 547 to 1,171 s each on 16 vCPUs (AMD EPYC).", "r²SCAN+rVV10 elastic constants in VASP, 6 runs (97 to 102 atoms): 965 to 2,137 s each on 16 vCPUs (AMD EPYC, Intel Xeon).", "HSE06 levels in VASP, 4 runs (97 to 102 atoms): 208 to 457 s each on 16 vCPUs (AMD EPYC, Intel Xeon).", "r²SCAN optical spectrum in VASP, 4 runs (97 to 102 atoms): 910 to 1,089 s each on 16 vCPUs (AMD EPYC, Intel Xeon)."]}